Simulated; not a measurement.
{"formula": "GaSe2", "space_group": "Pm", "property": "lattice thermal conductivity", "of": {"temperature_K": 300}, "method": {"name": "harmonic phonons by finite displacements in r²SCAN+rVV10", "program": "Our DFT code for the forces and phonopy 4.13 for the interpolation, with our own scripts for the force constants and sums", "known_error": "In our tests of r²SCAN, 11 of 136 crystals with a measured structure had an imaginary mode, and in 7 crystals whose lowest mode was at 20i to 73i cm⁻¹, VASP's lay within 9 cm⁻¹ of it."}, "notes": ["Wavevectors q are in the reciprocal axes of the conventional cell."], "caution": "The crystal's structure or ground state is in some doubt; see the notes after the results.", "structure": {"cell": {"a": 5.867, "b": 3.723, "c": 7.082, "beta": 102.98}, "sites": [["Ga", "1a", 0, 0, 0], ["Ga", "1b", 0.2765, 0.5, 0.7404], ["Se", "1a", 0.2922, 0, 0.4964], ["Se", "1a", 0.4132, 0, 0.9957], ["Se", "1a", 0.9043, 0, 0.3063], ["Se", "1b", 0.8606, 0.5, 0.7764]], "relaxed_in": "r²SCAN+rVV10", "starting_structure": "a calculated one from the Alexandria database"}, "values": {"conductivity_W_per_m_K": null}, "ground_state": {"method": "r²SCAN+rVV10", "program": "our DFT code", "energy_above_hull_meV_per_atom": 105, "magnetic_order": "none"}, "notes_on_the_results": {"notes": ["No conductivity was calculated, since the Boltzmann equation needs every phonon to be real.", "There are imaginary modes at 1 of the 8 wavevectors that were calculated. The lowest calculated mode is 16i cm⁻¹ at q = (0, 0, 1/2). It has 70% of its kinetic energy on Se and 30% on Ga, and moves the atoms mostly along b. Se moves furthest. So the crystal would probably distort at 0 K, unless zero-point motion prevents it. Heat can make such a structure stable, which harmonic phonons can't show. The interpolation between the waves goes down to 29i cm⁻¹, which may be its own error.", "The remaining notes are on the crystal's structure and ground state.", "The crystal's relaxation began in space group P1 with 6 atoms in the primitive cell, and ended within 0.03 Å of the higher symmetry of space group Pm.", "In r²SCAN+rVV10, a gap as narrow as this crystal's is often half the real one, or less."]}, "run_times": {"this_property": ["Our DFT code, r²SCAN+rVV10 single point (6 atoms, 384 k-points): 55 s on 4 vCPUs (Intel Xeon).", "Our DFT code, r²SCAN+rVV10 single point, 100 runs: from 8 s (6 atoms, 384 k-points) to 65 s (12 atoms, 192 k-points) on 16 vCPUs, summing to 56 min.", "Our DFT code, r²SCAN DFPT permittivity and Born charges with their ground state (6 atoms, 280 k-points, further k-points of its own for the field's response): 3.8 min on 16 vCPUs (Intel Xeon).", "phonopy, phonon spectrum and thermal properties from given force constants (6 atoms): 2 s on 4 vCPUs (AMD EPYC).", "phonopy, phonon density of states from given force constants (6 atoms): 2 s on 4 vCPUs (AMD EPYC).", "Together these used 16 vCPU-hours."]}}